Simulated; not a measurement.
{"step": "Ru(C2H5)Cp(CO)2* → Ru(C2H4)Cp(CO)2* + H*", "covered_by": "C2H5*, 8 in the cell, or 5.0 a nm²", "abbreviations": {"Cp": "cyclopentadienyl, C5H5"}, "face": "Ru(0001)", "about": "Part of a network of reactions for the thermal atomic layer deposition of Ru on itself. The slab was cut from the crystal at rev-vdW-DF2's lattice (a = 2.711, c = 4.276 Å), and is 6.4 Å thick, with its lowest 50% of atoms held. In rev-vdW-DF2's tests of this slab with Cl, CO and an adatom, a finer k-mesh than the energies' moved an energy of adsorption by up to 0.01 eV (0.5%), a wider cell (where the site was the same) by 0.01 eV (0.6%), and more held layers by 0.07 eV (3.3%), where the percentages are of those energies' mean size.", "method": "Plane-wave PAW DFT in our DFT code. rev-vdW-DF2 made the structures and vibrations, from starts that learned potentials proposed, and r²SCAN+rVV10, optB88-vdW and RPBE are single points on those structures. optB88-vdW is close kin to rev-vdW-DF2, so their agreement shows little. RPBE has no dispersion, so it binds large fragments too weakly, to the slab and to each other. A star marks what is adsorbed. Energies are electronic, with no zero-point energy unless they say so. PET-MAD ran with D3 dispersion. The slab is Ru100, with its lowest 50 atoms held, in a cell of 1.59 nm² by 25 Å, with a dipole correction. Its k-mesh is 2×2 shifted for structures and 3×3 shifted for energies, which are extrapolated from a Gaussian smearing of 0.2 eV. Each energy had a search for lower electronic states. rev-vdW-DF2's also tested for a magnet, and the other methods have spin only where it found one. In a bond or a structure the slab's atoms are marked (s) and the layer's (l), and z is from the slab's highest atom under the layer alone. Atoms count as bonded within 1.22 times the sum of their covalent radii plus 0.1 Å, and hollows of different stacking aren't told apart. Wavenumbers are with the slab held still, so by the reduced mass the stretch of a bond to one of its atoms is too low, by up to about half where that atom is much the lighter. The layer is held still too, so the stretch of a heavy atom's bond to one of its light atoms can be several times too low. The layer's copies are spectators, and whatever the equation names is added to them. Every structure has that same count, which stay whole on the slab but are arranged anew, and its energy is taken against the layer alone, as its own search arranged it, which needn't be the lowest way. What is added can squeeze the spectators into the rest of a small cell, which can cost more than on a wide face at this coverage. Only a metal atom that is added, bare or in a complex, may bond to spectators, and not if one of its ligands is their like. Any other bond to one counts as another species, and so as another step. Whether such a layer would form, or last at a process's temperature, isn't tested here. Each reactant and product is at its lowest found, in a cell of its own with the whole layer. But Ru(C2H5)Cp(CO)2* was sought by landing the free molecule, so a lower form may lie behind a barrier. A path may pass through such a form, and the values still count from the given one.", "the_layer_alone_in_rev-vdW-DF2": {"copies_by_their_bonds": {"C to 3 Ru; H to 1 Ru (×2)": 6, "C to 1 Ru": 1, "C to 3 Ru; H to 1 Ru": 1}}, "search": "The learned potential PET-MAD began 18 scans and 40 guesses with the bonds half made, tried tops in 112 further arrangements of the spectators, and refined the lowest. DFT tried 3 of its lowest paths, and a lower one may exist. Moves between sites, of the spectators too, are taken to be faster than the step.", "known_errors": ["Against 15 barriers of small molecules on Ru, Rh, Ir and NiAl, derived from measurements (three are those of functionals that match molecular beams, one of them RPBE), the mean absolute error was 0.41 eV (46% of the mean size) in rev-vdW-DF2, 0.50 (55%) in r²SCAN+rVV10, 0.35 (39%) in optB88-vdW and 0.16 (18%) in RPBE. On average rev-vdW-DF2 put the 7 from the gas 0.56 eV (77%) too low, the 5 splittings on the surface 0.29 eV (31%) too low and the 3 recombinations 0.28 eV (22%) too high. In rev-vdW-DF2, 29 differences between them of over 0.2 eV (0.87 on average) were 58% off, and 86% had the right sign. So rev-vdW-DF2 missed our pass mark (0.2 eV and 25%, with differences under 50% off and 85% right in sign). RPBE met it. Trends between faces are barely tested. No measured case had a halogen, a precursor or a large ligand, or was on Mo or a silicide.", "In all 26 whole reactions that were checked against tabulated enthalpies (of metal halides, carbonyls and RuO₄), all four methods put the way from the gaseous precursor to the film too far uphill, by a mean 1.6 to 1.9 eV a molecule (47% to 57% of the mean size). Their spread doesn't show this error, and how it's shared among the steps is unknown.", "That check is of clean faces. Among spectators only two values were checked, water's binding among O on Ru and CO's barrier to burning among O on Rh (with 0.44 of a layer, against the measured 0.5), and the mean absolute error was 0.18 eV (20% of the mean size) in rev-vdW-DF2, 0.33 (37%) in r²SCAN+rVV10, 0.18 (21%) in optB88-vdW and 0.27 (30%) in RPBE. These are too few for a pass.", "A lower arrangement may exist. A fragment that is no step's reactant has seldom had such a start.", "Of 161 random states and tops on covered faces, a search twice as long from another seed found one lower by over 0.1 eV for 29 (18%), by 1.12 eV at most, and only a higher one for 25. It found one for 1 of the 2 that had none.", "In 14 random cases with no spin in the narrower cells, VASP's r²SCAN+rVV10 gave the saddles' heights over their two ends within 0.008 eV of this program's on average (1.0% of their mean size), and 0.04 eV at worst."], "outcome": "The top is a saddle that was converged on DFT's forces, with a negative curvature along its mode. DFT relaxations from its two sides gave the structures before and after it. Those could stop at 0.05 eV/Å, so either may be a shelf and no true minimum.", "top_above_the_reactants_eV": {"covered": {"rev-vdW-DF2": 1.12, "r²SCAN+rVV10": 1.13, "optB88-vdW": 1.27, "RPBE": 1.37, "range": "0.25 eV, 20% of their mean size (0.15 eV without RPBE)"}, "clean": {"rev-vdW-DF2": 0.7, "r²SCAN+rVV10": 0.72, "optB88-vdW": 0.76, "RPBE": 0.98}}, "top_above_the_free_molecule_eV": {"covered": {"rev-vdW-DF2": -0.01, "r²SCAN+rVV10": -0.48, "optB88-vdW": -0.1, "RPBE": 4.06, "range": "4.54 eV, 391% of their mean size (0.47 eV without RPBE)", "signs": "differ, but only by RPBE's"}, "clean": {"rev-vdW-DF2": -2.11, "r²SCAN+rVV10": -2.6, "optB88-vdW": -1.88, "RPBE": 0.64}}, "rise_of_the_top_from_the_clean_face_eV": {"rev-vdW-DF2": 2.1, "r²SCAN+rVV10": 2.11, "optB88-vdW": 1.79, "RPBE": 3.42, "range": "1.63 eV, 69% of their mean size (0.32 eV without RPBE)", "signs": "agree"}, "rates": {"about": "By transition-state theory, at kT/h over the highest in free energy of the top and the two sides, with no tunnelling, diffusion or count of equivalent paths. Where two fragments meet, a constant is per site, and is to be multiplied by both coverages. The adsorbate's atoms vibrate harmonically on a rigid slab, with imaginary modes and those under 50 cm⁻¹ raised to that, which understates the entropy of what is loosely bound. They leave out the layer's own vibrations and the entropy of its arrangements. The products apart have no energy here, so no rise to them is counted.", "°C": [200, 300, 400], "forward": {"rev-vdW-DF2_zero_point_change_to_the_top_eV": -0.2, "rev-vdW-DF2_prefactor_over_the_top_at_300_°C_per_s": "8.6e+12", "log10_rate_constant_per_s": {"rev-vdW-DF2": [3.1, 4.8, 6.1], "r²SCAN+rVV10": [3.0, 4.8, 6.1], "optB88-vdW": [1.5, 3.5, 5.0], "RPBE": [0.4, 2.7, 4.3], "range": [2.7, 2.1, 1.8], "range_without_RPBE": [1.6, 1.3, 1.1]}}, "from_the_gas": {"about": "Of an ideal gas that is trapped at every collision, and then either leaves or takes this step, on 15 sites a nm². It assumes a free way to where the path begins, which may be a ready hole in the layer, so the real chance may be orders of magnitude lower.", "collisions_per_site_and_s_at_10_Pa": [5100.0, 4600.0, 4300.0], "log10_chance_per_collision_if_the_way_in_is_free": {"rev-vdW-DF2": [-6.4, -6.6, -6.8], "r²SCAN+rVV10": [-1.4, -2.5, -3.2], "optB88-vdW": [-5.5, -5.9, -6.1], "RPBE": [-49.8, -42.4, -37.2], "range": [48.4, 39.9, 34.0], "range_without_RPBE": [5.0, 4.1, 3.6]}}}, "in_rev-vdW-DF2": {"apart": {"Ru(C2H5)Cp(CO)2*": "Ru to 3 Ru; C to 3 Ru (×2); O to 1 Ru (×2)"}, "along_the_path": {"before": {"eV_against_the_top_on_the_structures_mesh": -0.81, "parting_C5–H6_Å": 1.1, "bonded": "Ru to 2 Ru; C to 3 Ru; O to 1 Ru (×2); C to 1 Ru"}, "top": {"eV_against_the_top_on_the_structures_mesh": 0.0, "parting_C5–H6_Å": 1.51, "bonded": "Ru to 3 Ru; C to 1 Ru (×2); H to 2 Ru; C to 3 Ru; O to 1 Ru (×2)"}, "after": {"eV_against_the_top_on_the_structures_mesh": -0.2, "parting_C5–H6_Å": 2.06, "bonded": "Ru to 3 Ru; C to 1 Ru (×2); H to 3 Ru; C to 3 Ru; O to 1 Ru"}}, "at_the_top": {"bonds_to_the_slab_Å": {"Ru1–Ru(s)": [2.77, 3.03, 3.05], "C5–Ru(s)": [2.32], "H6–Ru(s)": [1.73, 1.98], "C19–Ru(s)": [2.08, 2.08, 2.28], "O20–Ru(s)": [2.16], "C21–Ru(s)": [1.93], "O22–Ru(s)": [2.37]}, "own_bonds_Å": {"Ru1–C2": 2.17, "C2–C5": 1.5, "Ru1–C9": 2.35, "Ru1–C11": 2.33, "C9–C11": 1.43, "Ru1–C13": 2.25, "C11–C13": 1.42, "Ru1–C15": 2.21, "C13–C15": 1.44, "Ru1–C17": 2.28, "C9–C17": 1.43, "C15–C17": 1.43, "Ru1–C19": 2.09, "C19–O20": 1.28, "Ru1–C21": 2.04, "C21–O22": 1.24}, "bader_charge_e": -1.17, "bader_charges_e": {"Ru1": 0.68, "C2": -0.14, "C5": -0.17, "C9": -0.1, "C11": -0.08, "C13": -0.09, "C15": -0.1, "C17": -0.09, "C19": 0.27, "O20": -1.07, "C21": 0.55, "O22": -1.13}, "work_function_eV": {"the_layer_alone": 3.6, "with_it": 3.7}, "wavenumbers_cm-1": "780i 80 86 90 105 125 143 161 199 235 248 258 274 302 321 326 331 351 368 382 416 418 446 481 491 558 571 610 708 745 769 809 814 815 818 882 894 987 994 1006 1042 1050 1054 1097 1112 1149 1184 1247 1282 1342 1349 1391 1400 1407 1418 1493 1591 2867 2899 2958 3028 3136 3138 3149 3166 3169", "to_the_nearest_spectators_Å": ["H8–H(l) 1.94", "H7–H(l) 2.06", "H3–H(l) 2.07"], "structure_Å": "Ru1 0.00 0.00 2.51; C2 -0.81 -2.00 2.69; H3 -0.15 -2.73 2.19; H4 -0.70 -2.23 3.77; C5 -2.25 -2.23 2.30; H6 -2.61 -3.13 1.14; H7 -2.96 -1.47 2.63; H8 -2.57 -3.17 2.79; C9 0.88 1.77 3.78; H10 1.33 2.66 3.36; C11 1.57 0.57 4.12; H12 2.63 0.38 3.98; C13 0.64 -0.36 4.64; H14 0.88 -1.36 4.99; C15 -0.66 0.25 4.60; H16 -1.60 -0.19 4.93; C17 -0.50 1.57 4.08; H18 -1.31 2.28 3.93; C19 1.54 -0.92 1.43; O20 2.46 -1.60 2.01; C21 -1.83 0.47 1.74; O22 -2.96 0.67 2.20; Ru(s) 1.65 0.63 0.05; Ru(s) 0.25 -1.77 0.03; Ru(s) -1.02 0.58 0.00; Ru(s) -2.41 -1.82 0.02; Ru(s) -3.85 -4.15 -0.01; Ru(s) 3.05 -1.76 -0.05; Ru(s) -3.73 0.62 -0.04; H(l) -3.62 -4.72 3.30; H(l) -4.93 -0.89 2.48; H(l) 0.97 -4.17 3.18"}}, "notes": ["Ru(C2H5)Cp(CO)2* is bound differently on the clean face (Ru to 3 Ru; C to 3 Ru (×2); O to 1 Ru (×2)), so the two faces' values are of unlike states.", "In RPBE the reactant lies above the free molecule at this structure, so barriers and rates from that state mean little there."], "doubts": ["The barrier to getting through the layer from the gas has no estimate here, and may be what limits this step."], "run_times": ["a search for a fragment's layers with the learned potential PET-MAD (226 atoms): 10,704 s on 16 vCPUs (Intel Xeon).", "anneals by molecular dynamics, and relaxations with a learned potential, and not DFT (156 atoms): 127 s on one shared H100.", "relaxations with a learned potential, and not DFT (156 atoms): 4 s on one shared H100.", "rev-vdW-DF2 relaxation of a slab in our DFT code, 5 runs (156 atoms): 301 to 2,273 s each on 16 vCPUs (AMD EPYC, Intel Xeon).", "rev-vdW-DF2 single point on a slab in our DFT code, with a search for lower electronic states, 3 runs (156 to 178 atoms): 60 to 2,675 s each on 16 vCPUs (AMD EPYC, Intel Xeon).", "a search for a fragment's poses with the learned potential PET-MAD (122 atoms): 853 s on 16 vCPUs (AMD EPYC).", "a search for a step's saddles with the learned potential PET-MAD, 2 runs (122 to 178 atoms): 1,455 to 3,561 s each on 16 vCPUs (AMD EPYC, Intel Xeon).", "a search for a fragment's poses among spectators with the learned potential PET-MAD (178 atoms): 3,272 s on 16 vCPUs (Intel Xeon).", "rev-vdW-DF2 search for a saddle and its ends in our DFT code, with the learned potential PET-MAD choosing the steps (178 atoms): 5,195 s on 16 vCPUs (Intel Xeon).", "r²SCAN+rVV10 single point on a slab in our DFT code, with a search for lower electronic states, 2 runs (156 to 178 atoms): 588 to 933 s each on 16 vCPUs (AMD EPYC, Intel Xeon).", "optB88-vdW single point on a slab in our DFT code, with a search for lower electronic states, 2 runs (156 to 178 atoms): 313 to 422 s each on 16 vCPUs (Intel Xeon).", "RPBE single point on a slab in our DFT code, with a search for lower electronic states, 2 runs (156 to 178 atoms): 134 to 140 s each on 16 vCPUs (Intel Xeon).", "rev-vdW-DF2 force constants of an adsorbate by finite differences in our DFT code, 4 runs (178 atoms): 1,583 to 3,783 s each on 16 vCPUs (AMD EPYC, Intel Xeon)."]}